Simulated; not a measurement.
{"formula": "LiAlSiO4·H2O", "space_group": "Pna2_1", "property": "band gap under pressure", "method": {"name": "r²SCAN, from cells of slightly less and more volume with the shape and atoms relaxed, at 0 K", "program": "dft", "known_error": "In our tests of r²SCAN on nine mostly stiff crystals without moments, the gap's dE/d ln V was on average 1.0 eV from the measured one and its dE/dP 7 meV per GPa, though a soft crystal's error per GPa can be many times that."}, "notes": ["The remaining notes are on the crystal's structure and ground state.", "The gap in r²SCAN is typically 20 to 30% too narrow, by our tests."], "caution": "Some of these results are doubtful; see the notes after them.", "structure": {"cell": {"a": 10.465, "b": 8.122, "c": 4.962}, "sites": [["Li", "4a", 0.1907, 0.1857, 0], ["Al", "4a", 0.1549, 0.5852, 0.0061], ["H", "4a", -0.019, 0.0471, 0.123], ["H", "4a", 0.0255, 0.8307, 0.3732], ["Si", "4a", 0.1441, 0.3751, 0.5072], ["O", "4a", 0.0042, 0.6662, 0.069], ["O", "4a", 0.0233, 0.0816, 0.9578], ["O", "4a", 0.1724, 0.3989, 0.1866], ["O", "4a", 0.184, 0.5447, 0.6639], ["O", "4a", 0.2305, 0.2245, 0.6222]], "relaxed_in": "r²SCAN", "starting_structure": "a measured one from the Crystallography Open Database"}, "values": {"gap_slope_with_pressure_meV_per_GPa": null, "gap_slope_with_log_volume_eV": null, "least_direct_gap_slope_with_log_volume_eV": null, "hydrostatic_bulk_modulus_GPa": null}, "ground_state": {"method": "r²SCAN", "program": "dft", "energy_above_hull_meV_per_atom": 5, "band_gap_eV": 5.54, "magnetic_order": "none"}, "notes_on_the_results": {"notes": ["Under pressure the structure rearranges, with atoms moving by up to 0.36 Å, so the numbers that follow may be far off, and don't count as results. With 2% less and more volume (steps of 0.02 in ln V), and the shape and atoms relaxed, the pressure changes by +1.07 and −1.24 GPa, which is a bulk modulus of 57.6 GPa. Each 1% of volume changes a by 0.26%, b by 0.40% and c by 0.35%. The r²SCAN gap changes by −39 meV when squeezed and by −54 meV when stretched. Those make no single slope. The squeezed side alone gives a dE/d ln V of 1.94 eV and the stretched side −2.72, and neither counts as a result. The least direct gap changes by −47 meV when squeezed and by −55 meV when stretched. Those make no single slope. The squeezed side alone gives a dE/d ln V of 2.37 eV and the stretched side −2.73, and neither counts as a result.", "Its elastic constants didn't settle whether the structure is mechanically stable, and these results are for it with its symmetry kept."]}, "run_times": {"this_property": ["r²SCAN relaxation in a fixed cell, 8 runs (40 atoms, 96 k-points): from 19 s (1 step) to 65 s (10 steps) on 16 vCPUs (AMD EPYC), summing to 5.9 min.", "r²SCAN single point with band energies, 3 runs (40 atoms, bands at 52 k-points): from 19 s to 24 s (both of those: 24 k-points) on 16 vCPUs (AMD EPYC), summing to 63 s.", "Together these used 1.8 vCPU-hours."]}}